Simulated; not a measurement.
{"formula": "Fr2CoSiO4", "space_group": "Cmc2_1", "property": "effective masses", "method": {"name": "r²SCAN+U without spin–orbit coupling or phonons, as the bare bands' conductivity masses, averaged over each edge's carriers at 300 K", "program": "The DFT code and BoltzTraP2 26.3.1"}, "notes": ["A carrier's mass is the harmonic mean over directions.", "The distance to the next band is the least at one k-point, among the states within 0.1 eV of the edge.", "The moments are held in their order, which a real crystal may have lost at 300 K. Another order, even of nearly the same energy, can halve or double a heavy mass.", "Values are capped at 50 mₑ. A heavier mass is only rough, and the interpolation's noise can make it far too light.", "These masses can depend strongly on the U, and with the same U two codes differed by a quarter in one of our tests. Real carriers in such a crystal may hop as small polarons, which are left out.", "The remaining notes are on the crystal's structure and ground state.", "Nearly all the compounds of Fr from which the hull is built are copies of like elements' compounds, so a missing competing phase is likelier than usual.", "In our tests on oxides, the gap in r²SCAN with a U missed measured ones by 0.5 eV on average, and was about as often too wide as too narrow.", "r²SCAN+U can choose the wrong magnetic order, or give one to a crystal that really has none."], "caution": "Some of these results are doubtful; see the notes after them.", "values": {"electron_mass_mₑ": 0.39, "electron_masses_by_direction_mₑ": {"along b": 0.33, "along c": 0.4, "along a": 0.47}, "electron_density_of_states_mass_mₑ": 0.39, "effective_density_of_conduction_states_at_300_K_per_cm3": 6e+18, "distance_to_the_next_conduction_band_of_its_spin_eV": 0.45, "hole_mass_mₑ": 9.7, "hole_masses_by_direction_mₑ": {"along c": 4.9, "along a": 9.9, "along b": "over 50"}, "hole_density_of_states_mass_mₑ": 8.1, "effective_density_of_valence_states_at_300_K_per_cm3": 5.8e+20, "distance_to_the_next_valence_band_of_its_spin_eV": 0.02}, "structure": {"cell": {"a": 5.902, "b": 12.839, "c": 8.259}, "sites": [["Fr", "4a", 0, 0.0779, 0], ["Fr", "4a", 0, 0.406, 0.144], ["Co", "4a", 0, 0.2093, 0.4204], ["Si", "4a", 0, 0.2982, 0.7068], ["O", "4a", 0, 0.173, 0.6597], ["O", "4a", 0, 0.3526, 0.5253], ["O", "8b", 0.2262, 0.3326, 0.8077]], "relaxed_in": "r²SCAN+U (U = 2.3 eV on Co)", "starting_structure": "a guess, made by putting other elements into another crystal's structure, with its cell estimated from like compounds, by learned potentials and a fit to DFT's volumes"}, "ground_state": {"method": "r²SCAN+U", "program": "dft", "energy_above_hull_meV_per_atom": 0, "magnetic_order": "antiferromagnetic"}, "notes_on_the_results": {"notes": ["Holes: 4.89 mₑ along c, 9.91 along a and 270 along b, with a harmonic mean of 9.70. Their density-of-states mass, with all bands and valleys, is 8.14 mₑ. At the edge's own wavevector, the next band of its spin lies 0.13 eV lower. Among the states within 0.1 eV of the edge, that vertical distance falls to about 0.02 eV.", "The magnetic cell is twice as large as the crystal's primitive cell. That folds the bands, so the next band can be the same one, brought from another wavevector."], "on_the_method": {"known_error": "We have no test on magnets or on bands as narrow as its holes', whose masses depend strongly on the functional and the U, and whose real carriers often hop as small polarons."}}, "run_times": {"this_property": ["r²SCAN+U single point with band energies, 6 runs (32 atoms, 96 k-points, spin-polarised): from 2.6 min (bands at 60 k-points) to 22 min (bands at 320 k-points) on 16 vCPUs, summing to 78 min.", "BoltzTraP2, band interpolation and Boltzmann transport (32 atoms, 16 bands, 364 irreducible k-points): 12 s on 4 vCPUs (AMD EPYC).", "Together these used 21 vCPU-hours."]}}